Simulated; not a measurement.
{"formula": "Sr6Bi2AsSe", "space_group": "P2_1/c", "property": "relaxed structure and formation energy", "method": {"name": "r²SCAN+rVV10", "program": "dft"}, "notes": ["The values with spin–orbit coupling rest on a further run, with no atom moved and the spins started along c. All the others leave it out.", "The hull is built from a list of measured and predicted phases of these elements, in the same method. Most of those were relaxed by a learned potential and then loosely by DFT, which in a few left the potential's cell as it was.", "Without spin–orbit coupling, which lowers free atoms of Tl, Pb, Bi and Po, the cohesive energy is too high.", "The states at the Fermi level are averaged over about 0.1 eV.", "A label such as Sr1 counts that element's sites, in the structure's order.", "Our list of phases has no other structure of this formula, so none was compared."], "caution": "Some of these results are doubtful; see the notes after them.", "values": {"formation_energy_eV_per_atom": -1.324, "energy_above_hull_meV_per_atom": 104, "cohesive_energy_eV_per_atom": 3.58, "band_gap_eV": 0.0, "states_at_fermi_level_per_eV_per_atom": 0.26, "unenhanced_sommerfeld_coefficient_mJ_per_K2_per_mol_of_atoms": 0.61, "density_g_per_cm3": 4.85, "volume_Å3_per_atom": 37.55, "magnetic_order": "ferromagnetic", "kind_of_order_is_decided_in_this_method": false, "net_moment_μB_per_formula_unit": 0.97, "formation_energy_with_spin_orbit_eV_per_atom": -1.314, "band_gap_with_spin_orbit_eV": 0.0, "states_at_fermi_level_with_spin_orbit_per_eV_per_atom": 0.27, "dimensions_of_bonding": 3, "is_polar": false, "nearest_neighbours_Å": {"Sr–As": 2.99, "Sr–Se": 3.04, "Sr–Bi": 3.37}, "neighbours": {"Sr1": "1 As at 2.99 Å, 1 Se at 3.04 Å and 2 Bi at 3.37 and 3.39 Å [SrAsSeBi₂, with angles of 90 to 137°]", "Sr2": "1 As at 3.07 Å, 1 Se at 3.09 Å and 3 Bi (1 at 3.42, 1 at 3.56 and 1 at 3.96 Å)", "Sr3": "1 As at 3.04 Å, 1 Se at 3.15 Å and 3 Bi (1 at 3.40, 1 at 3.53 and 1 at 4.00 Å)", "Bi": "8 Sr at 3.37 to 4.00 Å [1 more Sr at 4.72 Å]", "As": "6 Sr (2 at 2.99, 2 at 3.04 and 2 at 3.07 Å) [AsSr₆ octahedron, angles 87 to 93°]", "Se": "6 Sr (2 at 3.04, 2 at 3.09 and 2 at 3.15 Å) [SeSr₆ octahedron, angles 86 to 94°]"}, "lowest_mixture_of_other_formulas": [{"formula": "Sr5Bi2As", "space_group": "Pnma", "share_of_atoms": 0.8, "formation_energy_eV_per_atom": -1.188, "structure_is_from": "Alexandria"}, {"formula": "SrSe", "space_group": "Fm-3m", "share_of_atoms": 0.2, "formation_energy_eV_per_atom": -2.388, "structure_is_from": "the Materials Project"}], "energy_above_that_mixture_meV_per_atom": 104}, "structure": {"cell": {"a": 7.69, "b": 8.703, "c": 13.577, "beta": 124.27}, "sites": [["Sr", "4e", 0.1149, 0.0493, 0.248], ["Sr", "4e", 0.2377, 0.6935, 0.063], ["Sr", "4e", 0.3852, 0.1848, 0.0639], ["Bi", "4e", 0.2899, 0.0957, 0.7479], ["As", "2a", 0, 0, 0], ["Se", "2d", 0.5, 0, 0.5]], "relaxed_in": "r²SCAN+rVV10", "before_relaxation": {"source": "a calculated one from the Alexandria database", "space_group": "P2_1/c", "cell": {"a": 7.777, "b": 8.749, "c": 13.754, "beta": 124.25}, "sites": [["Sr", "4e", 0.1163, 0.0479, 0.2477], ["Sr", "4e", 0.2389, 0.694, 0.0628], ["Sr", "4e", 0.3837, 0.1851, 0.064], ["Bi", "4e", 0.2879, 0.0942, 0.7478], ["As", "2a", 0, 0, 0], ["Se", "2d", 0.5, 0, 0.5]]}}, "notes_on_the_results": {"notes": ["DFT reaches this structure both by itself and after a learned potential has taken the relaxation's first steps. No distortion of lower symmetry was looked for, except any that an order of spins or orbitals brings, so the crystal may be unstable against one.", "The formation energy is relative to fcc Sr (ferromagnetic in r²SCAN+rVV10, unlike the real metal; the moments lower that metal by about 8 meV per Sr atom), rhombohedral Bi, grey As and trigonal Se.", "The magnetic order is undecided, since a rougher run with opposed spins, which are slight within the atomic spheres, ended near or below parallel spins and wasn't followed up. DFT often gives a metal weak moments that the real one lacks, so this one's may not be real.", "It has no gap, as the valence and conduction bands overlap, by at least 0.44 eV.", "With spin–orbit coupling it has no gap, as the valence and conduction bands, of both spins together, overlap by at least 0.32 eV. Without it there is none, as they overlap by at least 0.33 eV. The two overlaps come from different k-points, so a change in them needn't all be the coupling's."], "on_the_method": {"known_error": "On compounds with a large volume per atom in our tests, it missed measured formation enthalpies by 0.06 eV per atom and volumes by 1.7% on average. Its competing phases and elements may have used any of our builds. Put on one zero, their energies agreed within 0.13 meV per atom in nine of ten, but about one magnetic run in fifty ended in another state."}}, "run_times": {"relaxation_and_ground_state": ["The learned potential PET-MAD, first guess at the structure, which DFT may not use (20 atoms): 12 s on 4 vCPUs (Intel Xeon).", "r²SCAN+rVV10 single point, 12 runs (20 atoms): from 21 s (12 k-points, spin-polarised) to 1.9 min (72 k-points, spin-polarised, light settings) on 16 vCPUs (Intel Xeon), summing to 10 min.", "r²SCAN+rVV10 relaxation, 6 runs (20 atoms): from 28 s (24 k-points, spin-polarised, 4 steps) to 4.0 min (60 k-points, spin-polarised, 8 steps) on 16 vCPUs (Intel Xeon), summing to 8.8 min.", "r²SCAN+rVV10 single point with band energies, 3 runs (20 atoms, 120 k-points, spin-polarised): from 1.9 min (bands at 15 k-points) to 2.9 min (bands at 126 k-points) on 16 vCPUs (Intel Xeon), summing to 7.0 min.", "r²SCAN+rVV10 single point with density of states (20 atoms, 36 k-points, 288-point k-mesh for the density of states, spin-polarised): 1.8 min on 16 vCPUs (Intel Xeon).", "r²SCAN+rVV10+SOC single point with density of states (20 atoms, 36 k-points, 288-point k-mesh for the density of states): 4.2 min on 16 vCPUs (Intel Xeon).", "r²SCAN+rVV10+SOC single point with band energies (20 atoms, 36 k-points, bands at 17 k-points): 3.5 min on 16 vCPUs (Intel Xeon).", "Together these used 9.5 vCPU-hours."]}}